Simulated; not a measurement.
{"formula": "ScVTe2O8", "space_group": "P2_1/c", "property": "point defect", "of": {"defect": "Mo on V's site"}, "method": {"name": "HSE06 supercell at one k-point, with the atoms held where r²SCAN+rVV10 left them after a search in PBEsol, and corrected for its size", "program": "VASP 6.6.1, with our DFT code for the band gap and the permittivities, and pydefect 0.10.1 for the correction"}, "notes": ["Charges from +1 to −1 were calculated, in a supercell of 96 atoms whose images lie 9.3 Å apart. There, at one mean-value k-point, away from Γ, VASP relaxed eleven defect structures with PBEsol, and then, with r²SCAN+rVV10, the best at each charge that the defect held. A relaxation stops, often at its first step in the second functional, once it is predicted to gain under 4 meV more in the first or 8 meV in the second, and that gain is counted. One that runs out of steps may have up to 50 meV left. The size correction (after Kumagai and Oba) uses a static permittivity of 14 to 26 by axis.", "Where Mo has a partly filled d or f shell, its levels are less sure, since its structures and spins come from semilocal functionals, and a hybrid too can misplace such a shell.", "Each charge's spin was chosen at a k-point that splits degenerate levels, and in PBEsol unless another came close there, so a higher one may be the true one. Only the nearest neighbours are listed, so longer bonds may be left out.", "The remaining notes are on the crystal's structure and ground state.", "In our tests on thirteen oxides of pentavalent V, the gap in r²SCAN was from 13% narrower than the measured one to 30% wider, and more often wider."], "caution": "Some of these results are doubtful; see the notes after them.", "values": {"host_band_gap_eV": 4.0, "stable_charges": [1, 0, -1], "transition_levels": [{"charges": "+1/0", "above_valence_band_eV": 3.25, "below_conduction_band_eV": 0.75}, {"charges": "0/-1", "above_valence_band_eV": 3.77, "below_conduction_band_eV": 0.22}]}, "structure": {"cell": {"a": 7.786, "b": 5.072, "c": 17.851, "beta": 112.03}, "sites": [["Sc", "4e", 0.0205, 0.2278, 0.1745], ["V", "4e", 0.2891, 0.2091, 0.4273], ["Te", "4e", 0.2059, 0.6551, 0.0663], ["Te", "4e", 0.3505, 0.7389, 0.2798], ["O", "4e", 0.0309, 0.0986, 0.5708], ["O", "4e", 0.1043, 0.0877, 0.904], ["O", "4e", 0.1152, 0.5641, 0.2521], ["O", "4e", 0.2426, 0.5656, 0.8614], ["O", "4e", 0.2621, 0.0359, 0.2156], ["O", "4e", 0.3424, 0.0926, 0.5295], ["O", "4e", 0.3633, 0.5705, 0.1763], ["O", "4e", 0.46, 0.1262, 0.919]], "relaxed_in": "r²SCAN+rVV10", "starting_structure": "a calculated one from the Materials Project"}, "ground_state": {"method": "r²SCAN+rVV10", "program": "our DFT code", "energy_above_hull_meV_per_atom": 0, "magnetic_order": "none"}, "notes_on_the_results": {"notes": ["VASP then ran HSE06 on four of the defect's structures and on the perfect cell, with the atoms held. Those are the states that were stable in r²SCAN or might become so, with any other spin that lay lowest in PBEsol but that neither of the two could hold, and the hybrid hasn't tested any other charge. The valence-band top is the perfect cell's highest level, moved by r²SCAN's step from its k-point to the true top, and the gap of 4.0 eV is HSE06's by our DFT code. These values leave out spin–orbit coupling, which hardly changes the ground state's gap.", "As the Fermi level rises through the gap, the defect's charge goes from +1 to 0, then −1. (+1/0) lies 3.25 eV above the valence-band top and 0.75 eV below the conduction-band bottom. (0/−1) lies 3.77 eV above the valence-band top and 0.22 eV below the conduction-band bottom.", "Counting from the valence-band top, the study from r²SCAN+rVV10's energies, in the same gap, has (+1/0) at 3.10 eV; (0/−1) unsettled at 3.58 eV. That study's energy at a charge of 0 isn't plain r²SCAN's, whose self-interaction tends to spread a carrier. The trapped electron's energy is taken from its orbital, as calculated in the same structure without that carrier.", "At a charge of +1, it has 4 O at 1.70 to 1.85 Å, where V had 4 O at 1.62 to 1.81 Å. At a charge of 0, with one unpaired electron and 82% of the atoms' spin on one Mo, it has 4 O at 1.73 to 1.90 Å, where V had 4 O at 1.62 to 1.81 Å. At a charge of −1, it has 4 O at 1.70 to 1.88 Å, where V had 4 O at 1.62 to 1.81 Å, and lies 0.3 Å off the site, and one O atom has moved 0.8 Å off its site.", "At a charge of −1, HSE06 leaves a force of 1.0 eV/Å, net of any in the perfect cell, on an atom, so that state might gain up to some tenths of an eV by relaxing. With self-interaction taken out, the study in r²SCAN traps an electron 0.89 eV from the conduction-band bottom, at a charge of 0. Methods can differ by half an eV or more on such a carrier, even on one structure.", "In the study in r²SCAN, the last electron at a charge of −1 is bound hardly more deeply, if at all, than one that traps itself in the perfect crystal, which gains 0.67 eV with its self-interaction avoided. So it may belong or pass to the host, and that charge may not be stable. In such a compound of V, HSE06's gap may be too wide as well as too narrow, and the levels' depths err with it."], "on_the_method": {"known_error": "Twenty donors' levels were 0.13 eV from measured ones on average, but the eight deeper than 0.1 eV were 0.3 off and the worst 1.2."}}, "run_times": {"this_property": ["Our DFT code, r²SCAN single point, 2 runs (48 atoms): 14 s (18 k-points) and 27 s (70 k-points) on 16 vCPUs (AMD EPYC).", "Our DFT code, r²SCAN single point with band energies, 3 runs (48 atoms, 18 k-points): from 30 s (bands at 42 k-points) to 32 s (bands at 33 k-points) on 16 vCPUs (AMD EPYC), summing to 92 s.", "Our DFT code, HSE06 single point with band energies (48 atoms, 8 k-points, bands at 4 k-points): 4.1 min on 16 vCPUs (AMD EPYC).", "Our DFT code, r²SCAN single point with band energies (48 atoms, 32 k-points, bands at 4 k-points): 28 s on 16 vCPUs (Intel Xeon).", "Our DFT code, r²SCAN DFPT Γ-point phonons, permittivity and Born charges with their ground state (48 atoms, 18 k-points, further k-points of its own for the field's response): 5.2 min on 16 vCPUs (Intel Xeon).", "pydefect, finite-size charge corrections, 20 runs: 2 to 5 s each on 4 vCPUs, summing to 66 s.", "Its runs, timed or not, include those on the perfect crystal, and the semilocal search for the defect's structures."]}}